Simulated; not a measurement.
{"formula": "FrAmPo2", "space_group": "R-3m", "property": "plasma frequency and Fermi velocity", "method": {"name": "r²SCAN+rVV10", "program": "The DFT code and BoltzTraP2 26.3.1", "known_error": "In our tests on 28 metals, its plasma frequencies missed the measured ones by 13% in the median and were mostly too high, most of all in the magnets Fe and FeSn, at 1.7 and 2.6 times the measured."}, "notes": ["BoltzTraP2 interpolated the bands from 165 irreducible k-points. The sums over the Fermi surface are at 300 K, without spin–orbit coupling. The plasma frequency is Drude's, unscreened. All electrons are taken to have one mean free path λ, which isn't calculated. Correlations that make electrons heavier are left out.", "In reality an actinide's 5f bands are much changed by spin–orbit coupling and by correlation, which are left out, so these figures are only a rough guide wherever those bands reach the Fermi level.", "These are the figures of the magnetic order that is given, and can change much with that order.", "The remaining notes are on the crystal's structure and ground state.", "Nearly all the compounds of Am, Fr and Po from which the hull is built are copies of like elements' compounds, so a missing competing phase is likelier than usual.", "A partly filled 5f shell has several states in r²SCAN, and a calculation can end in one that is up to 0.1 eV per atom above the lowest, with another gap and another ranking of the magnetic orders. In our tests, r²SCAN's volumes for metals with moments on americium ran from 4 to 15% too large. In our tests against measurement, r²SCAN bound trivalent americium too weakly, by about 0.8 eV for each Am atom, and tetravalent by 0.4. So it can make americium divalent where it really isn't.", "The ground state's moments on americium are the spins alone, without the orbital moments that spin–orbit coupling brings. In trivalent americium, the usual kind, the orbital moment cancels the spin, so americium may really have no moment.", "DFT can miss strong correlation in the 5f bands of americium, so the real states at the Fermi level may be quite different.", "r²SCAN+rVV10 can give a metal moments that are too large, or that the real one lacks, and can choose the wrong order."], "caution": "Some of these results are doubtful; see the notes after them.", "values": {"plasma_frequency_eV": 1.66, "rms_fermi_velocity_1e5_m_per_s": 2.23, "resistivity_times_mean_free_path_1e-16_ohm_m2": 46.6, "lowest_plasma_frequency_eV": 0.14, "highest_plasma_frequency_eV": 2.04, "resistivity_times_mean_free_path_along_best_axis_1e-16_ohm_m2": 31.3, "resistivity_times_mean_free_path_along_worst_axis_1e-16_ohm_m2": null}, "structure": {"cell": {"a": 4.748, "c": 27.395}, "sites": [["Fr", "3a", 0, 0, 0], ["Am", "3b", 0, 0, 0.5], ["Po", "6c", 0, 0, 0.2301]], "relaxed_in": "r²SCAN+rVV10", "starting_structure": "a guess, made by putting other elements into another crystal's structure, with its cell estimated from like compounds, by learned potentials and a fit to DFT's volumes"}, "ground_state": {"method": "r²SCAN+rVV10", "program": "dft", "energy_above_hull_meV_per_atom": 21, "magnetic_order": "antiferromagnetic", "kind_of_order_is_decided_in_this_method": false}, "notes_on_the_results": {"notes": ["The plasma frequency is 2.04 eV in the ab plane and 0.14 along c, with a root mean square of 1.66. On their own k-mesh, these sums have 0.95 states per eV and atom at the Fermi level.", "The resistivity times λ is 31.3 × 10⁻¹⁶ Ω m² in the ab plane and 2300 along c, with a harmonic mean of 46.6. A product of over 999 isn't given as a value, since it is only rough, and the k-mesh's noise can make it far too low.", "A plasma frequency under 0.2 eV may be mostly the k-mesh's noise.", "The remaining notes are on the crystal's structure and ground state.", "The magnetic order is undecided, since the lowest states are too close to rank with confidence."]}, "run_times": {"this_property": ["r²SCAN+rVV10 single point with band energies, 5 runs (8 atoms, 675 k-points, spin-polarised): from 72 s to 3.4 min (both of those: bands at 320 k-points) on 16 vCPUs, summing to 11 min.", "BoltzTraP2, band interpolation and Boltzmann transport, 3 runs (8 atoms, 10 bands): from 2 s (28 irreducible k-points) to 3 s (165 irreducible k-points) on 4 vCPUs (AMD EPYC), summing to 8 s.", "Together these used 2.9 vCPU-hours."]}}